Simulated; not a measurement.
{"formula": "Ag3TaS4", "space_group": "P-43m", "property": "point defect", "of": {"defect": "F on S's site"}, "method": {"name": "r²SCAN+rVV10 supercell at one k-point, searched from several starting structures in PBEsol, corrected for its size, and set against HSE06's band edges", "program": "VASP 6.6.1, with our DFT code for the band edges and the permittivity, and pydefect 0.10.1 for the correction"}, "notes": ["Charges from +1 to −1 were calculated, in a supercell of 48 atoms whose images lie 10.4 Å apart. There, at one mean-value k-point, away from Γ, VASP relaxed twelve defect structures with PBEsol, and then, with r²SCAN+rVV10, the best at each charge that the defect held. A relaxation stops, often at its first step in the second functional, once it is predicted to gain under 4 meV more in the first or 8 meV in the second, and that gain is counted. One that runs out of steps may have up to 50 meV left. The size correction (after Kumagai and Oba) uses a static permittivity of 4.9.", "F₂ is taken as no richer than at 1000 K and 1 bar, and all else is at 0 K.", "The remaining notes are on the crystal's structure and ground state.", "r²SCAN+rVV10 puts Cu's and Ag's filled d levels too high, so such a compound's gap is typically 0.6 to 1.1 eV too narrow, and can close."], "caution": "Some of these results are doubtful; see the notes after them.", "values": {"host_band_gap_eV": 2.78, "stable_charges": [1, 0, -1], "transition_levels": [{"charges": "+1/0", "above_valence_band_eV": 1.66, "below_conduction_band_eV": 1.12}, {"charges": "0/-1", "above_valence_band_eV": 1.72, "below_conduction_band_eV": 1.06}], "formation_energy_with_fermi_level_at_valence_band_top_eV": {"+1": 0.89, "0": 2.55, "-1": 4.27}, "formation_energy_with_fermi_level_in_mid_gap_eV": 2.28, "growth_for_these_energies": {"favours_the_defect": "most", "chemical_potentials_from_elements_at_0_K_eV": {"F": -3.56, "S": -0.32}, "in_equilibrium_with": ["the phases into which the crystal would decompose, in its place", "elemental Ag", "solid Ag₂S from the Materials Project", "solid AgTaS₃ from the Materials Project", "solid TaF₅ from the Materials Project"]}, "unpaired_electrons": {"+1": 0, "0": 1, "-1": 0}, "capture_of_a_carrier": {"charge_before": 0, "captures": "hole", "zero_phonon_line_eV": 1.66, "relaxation_energy_eV": 0.66, "mean_phonon_energy_meV": 24, "huang_rhys_factor": 27.2, "classical_barrier_to_nonradiative_capture_eV": 0.38, "emission_peak_if_radiative_eV": 1.0, "emission_width_at_300_K_eV": 0.45}}, "structure": {"cell": {"a": 6.015}, "sites": [["Ag", "3c", 0, 0.5, 0.5], ["Ta", "1b", 0.5, 0.5, 0.5], ["S", "4e", 0.2762, 0.2762, 0.2762]], "relaxed_in": "r²SCAN+rVV10", "starting_structure": "a calculated one, made by putting other elements into a structure from the Materials Project or the Crystallography Open Database and relaxing it with the learned potential PET-OMat"}, "ground_state": {"method": "r²SCAN+rVV10", "program": "our DFT code", "energy_above_hull_meV_per_atom": 34, "magnetic_order": "none"}, "notes_on_the_results": {"notes": ["Aligned by the mean electrostatic potential, HSE06's valence-band top lies 0.41 eV below r²SCAN+rVV10's, and its conduction-band bottom 0.36 eV above r²SCAN+rVV10's, whose gap is 2.01 eV with the supercell's settings. These values leave out spin–orbit coupling, which narrows the ground state's gap by 0.05 eV. Unless it is said below, a deep level stays put while those edges move, so its depth changes by that edge's shift.", "At a charge of +1, it has 1 Ta at 1.89 Å, where S had 1 Ta at 2.33 Å and 3 Ag at 2.53 Å (of which 3 Ag are now 3.02 Å away), and lies 0.6 Å off the site. At a charge of 0, with one unpaired electron and 65% of the atoms' spin on one Ta, it has 1 Ta at 1.95 Å, where S had 1 Ta at 2.33 Å and 3 Ag at 2.53 Å (of which 3 Ag are now 2.73 to 3.23 Å away), and lies 1.0 Å off the site. At a charge of −1, it has 1 Ta at 1.97 Å and 1 Ag at 2.50 Å, where S had 1 Ta at 2.33 Å and 3 Ag at 2.53 Å (of which 2 Ag are now 3.07 to 3.11 Å away), and lies 1.2 Å off the site, and 3 Ag atoms have moved 0.9 to 1.2 Å off their sites.", "These energies put the crystal 34 meV per atom above its competing phases of other formulas, so it is taken as level with them, which narrows the chemical potentials' range or fixes them.", "At a charge of 0 the defect can capture a hole from the valence-band top, which frees 1.66 eV. The atoms then move, by 8.1 amu^½ Å in mass-weighted distance, and give 0.66 eV to phonons, so the emission peaks at 1.00 eV. Of that relaxation, 0.04 eV is the correction for the cell's size, mostly for the ions' polarisation beyond it. The motion and its forces are only those within the cell. By the forces that set off that motion, the phonons' mean energy is 24 meV, and so the Huang–Rhys factor is 27. That makes the band 0.30 eV wide at half its height in the cold, and 0.45 eV at 300 K. The two states' parabolas cross 0.38 eV up, which is the classical barrier to capture without light. Any error in HSE06's gap passes into these energies. Stiff modes rule the phonons' mean energy, so the Huang–Rhys factor is a lower bound. In our tests in GaN, this method's emission peaks were 0.15 to 0.9 eV too low.", "The charge 0 is stable by only 0.03 eV, which is within this method's error, so it may not be stable at all. Only the nearest neighbours are listed, so longer bonds may be left out. HSE06 often makes so wide a gap too narrow, by a few tenths of an eV or, in the widest, by over 2 eV, so levels may lie further from one edge or both than is given, and one just inside the true gap may be missed. The edges' error also passes into the formation energies of charged states, and of those with a shallow or localised carrier."], "on_the_method": {"known_error": "Twenty donors' levels were 0.15 eV from measured ones on average, but the seven deeper than 0.1 eV were 0.4 off and the worst 1.4; formation energies were 0.5 eV off for Schottky and Frenkel pairs, nearly all in halides, and a like calculation of neutral oxygen vacancies was 0.8 eV off."}}, "run_times": {"this_property": ["Our DFT code, r²SCAN single point, 2 runs (8 atoms): 7 s (54 k-points) and 8 s (256 k-points) on 4 vCPUs (AMD EPYC).", "Our DFT code, r²SCAN single point with band energies, 3 runs (8 atoms, 54 k-points): from 7 s (bands at 6 k-points) to 11 s (bands at 4 k-points) on 4 vCPUs, summing to 26 s.", "Our DFT code, HSE06 single point with band energies (8 atoms, 54 k-points, bands at 2 k-points): 42 s on 16 vCPUs (AMD EPYC).", "Our DFT code, r²SCAN single point with band energies (8 atoms, 5×5×5 k-mesh, bands at 4 k-points): 6 s on 4 vCPUs (AMD EPYC).", "Our DFT code, r²SCAN DFPT Γ-point phonons, permittivity and Born charges with their ground state (8 atoms, 5×5×5 k-mesh, further k-points of its own for the field's response): 24 s on 16 vCPUs (AMD EPYC).", "pydefect, finite-size charge corrections, 13 runs: 2 to 3 s each on 4 vCPUs, summing to 34 s.", "Its runs, timed or not, include those on the perfect crystal, and any on an element, but not those behind its hull of competing phases."]}}